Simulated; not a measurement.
{"formula": "SrGa3Al4", "space_group": "P4/mmm", "property": "relaxed structure and formation energy", "method": {"name": "r²SCAN", "program": "dft", "known_error": "On alloys and other crystals with few anions or none in our tests, it missed measured formation enthalpies by 0.05 eV per atom and volumes by 1.5% on average. Its competing phases and elements may have used any of our builds. Put on one zero, their energies agreed within 0.13 meV per atom in nine of ten, but about one magnetic run in fifty ended in another state."}, "notes": ["A learned potential took the relaxation's first steps, and DFT finished it. No distortion of lower symmetry was looked for, except any that an order of spins or orbitals brings, so the crystal may be unstable against one.", "The hull is built from a list of measured and predicted phases of these elements, in the same method. Most of those were relaxed by a learned potential and then loosely by DFT, which in a few left the potential's cell as it was.", "The states at the Fermi level are averaged over about 0.1 eV.", "A label such as Ga1 counts that element's sites, in the structure's order.", "The formation energy is relative to fcc Sr (ferromagnetic in r²SCAN, unlike the real metal; the moments lower that metal by about 8 meV per Sr atom), α-Ga and fcc Al.", "Our list of phases has no other structure of this formula, so none was compared."], "values": {"formation_energy_eV_per_atom": -0.239, "energy_above_hull_meV_per_atom": 46, "cohesive_energy_eV_per_atom": 3.32, "band_gap_eV": 0.0, "states_at_fermi_level_per_eV_per_atom": 0.19, "unenhanced_sommerfeld_coefficient_mJ_per_K2_per_mol_of_atoms": 0.44, "density_g_per_cm3": 4.17, "volume_Å3_per_atom": 20.15, "magnetic_order": "none", "dimensions_of_bonding": 3, "is_polar": false, "nearest_neighbours_Å": {"Ga–Ga": 2.53, "Ga–Al": 2.62, "Sr–Ga": 3.42}, "neighbours": {"Sr": "8 Ga at 3.42 Å and 8 Al at 3.45 Å", "Ga1": "8 Al at 2.64 Å [cube]", "Ga2": "1 Ga at 2.53 Å, 4 Al at 2.62 Å and 4 Sr at 3.42 Å", "Al": "4 Ga (2 at 2.62 and 2 at 2.64 Å), 5 Al (1 at 2.75 and 4 at 3.18 Å) and 2 Sr at 3.45 Å"}, "lowest_mixture_of_other_formulas": [{"formula": "Al", "share_of_atoms": 0.375}, {"formula": "SrGa4", "space_group": "I4/mmm", "share_of_atoms": 0.312, "formation_energy_eV_per_atom": -0.479, "structure_is_from": "the Materials Project"}, {"formula": "SrGa2Al2", "space_group": "I4/mmm", "share_of_atoms": 0.312, "formation_energy_eV_per_atom": -0.433, "structure_is_from": "the Materials Project"}], "energy_above_that_mixture_meV_per_atom": 46}, "structure": {"cell": {"a": 4.496, "c": 7.976}, "sites": [["Sr", "1a", 0, 0, 0], ["Ga", "1b", 0, 0, 0.5], ["Ga", "2h", 0.5, 0.5, 0.1586], ["Al", "4i", 0, 0.5, 0.3276]], "relaxed_in": "r²SCAN", "before_relaxation": {"source": "a calculated one from the Alexandria database", "space_group": "P4/mmm", "cell": {"a": 4.515, "c": 8.107}, "sites": [["Sr", "1a", 0, 0, 0], ["Ga", "1b", 0, 0, 0.5], ["Ga", "2h", 0.5, 0.5, 0.158], ["Al", "4i", 0, 0.5, 0.3272]]}}, "notes_on_the_results": {"notes": ["No moments survive from a start with parallel spins."]}, "run_times": {"relaxation_and_ground_state": ["The learned potential PET-MAD, first guess at the structure, which DFT may not use (8 atoms): 20 s on 4 vCPUs (AMD EPYC).", "r²SCAN single point, 4 runs (8 atoms): from 7 s (192 k-points, light settings) to 11 s (192 k-points, spin-polarised, light settings) on 4 vCPUs (AMD EPYC), summing to 36 s.", "r²SCAN relaxation (8 atoms, 216 k-points, 6 steps): 13 s on 4 vCPUs (AMD EPYC).", "r²SCAN relaxation (8 atoms, 512 k-points, 5 steps): 8 s on 16 vCPUs (AMD EPYC).", "r²SCAN single point with band energies (8 atoms, 294 k-points, bands at 148 k-points): 16 s on 4 vCPUs (AMD EPYC).", "Together these used 7.8 vCPU-minutes."]}}